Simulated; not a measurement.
{"formula": "Sr3Zn2Ga4", "space_group": "P-6m2", "property": "relaxed structure and formation energy", "method": {"name": "r²SCAN", "program": "dft", "known_error": "On alloys and other crystals with few anions or none in our tests, it missed measured formation enthalpies by 0.05 eV per atom and volumes by 1.5% on average. Its competing phases and elements may have used any of our builds. Put on one zero, their energies agreed within 0.13 meV per atom in nine of ten, but about one magnetic run in fifty ended in another state."}, "notes": ["A learned potential took the relaxation's first steps, and DFT finished it. No distortion of lower symmetry was looked for, except any that an order of spins or orbitals brings, so the crystal may be unstable against one.", "The hull is built from a list of measured and predicted phases of these elements, in the same method. Most of those were relaxed by a learned potential and then loosely by DFT, which in a few left the potential's cell as it was.", "The states at the Fermi level are averaged over about 0.1 eV.", "A label such as Sr1 counts that element's sites, in the structure's order.", "The formation energy is relative to fcc Sr (ferromagnetic in r²SCAN, unlike the real metal; the moments lower that metal by about 8 meV per Sr atom), hcp Zn and α-Ga."], "structure": {"cell": {"a": 4.336, "c": 28.359}, "sites": [["Sr", "2g", 0, 0, 0.0837], ["Sr", "2g", 0, 0, 0.2513], ["Sr", "2g", 0, 0, 0.4154], ["Zn", "1c", "1/3", "2/3", 0], ["Zn", "1e", "2/3", "1/3", 0], ["Zn", "2h", "1/3", "2/3", 0.3334], ["Ga", "1d", "1/3", "2/3", 0.5], ["Ga", "1f", "2/3", "1/3", 0.5], ["Ga", "2h", "1/3", "2/3", 0.1662], ["Ga", "2i", "2/3", "1/3", 0.1675], ["Ga", "2i", "2/3", "1/3", 0.3331]], "relaxed_in": "r²SCAN", "before_relaxation": {"source": "a calculated one from the Alexandria database", "space_group": "P-6m2", "cell": {"a": 4.477, "c": 26.71}, "sites": [["Sr", "2g", 0, 0, 0.0832], ["Sr", "2g", 0, 0, 0.2524], ["Sr", "2g", 0, 0, 0.4142], ["Zn", "1c", "1/3", "2/3", 0], ["Zn", "1e", "2/3", "1/3", 0], ["Zn", "2h", "1/3", "2/3", 0.3335], ["Ga", "1d", "1/3", "2/3", 0.5], ["Ga", "1f", "2/3", "1/3", 0.5], ["Ga", "2h", "1/3", "2/3", 0.1633], ["Ga", "2i", "2/3", "1/3", 0.1696], ["Ga", "2i", "2/3", "1/3", 0.3322]]}}, "values": {"formation_energy_eV_per_atom": -0.468, "energy_above_hull_meV_per_atom": 17, "cohesive_energy_eV_per_atom": 2.66, "band_gap_eV": 0.0, "states_at_fermi_level_per_eV_per_atom": 0.54, "unenhanced_sommerfeld_coefficient_mJ_per_K2_per_mol_of_atoms": 1.26, "density_g_per_cm3": 4.84, "volume_Å3_per_atom": 25.66, "magnetic_order": "none", "dimensions_of_bonding": 3, "is_polar": false, "nearest_neighbours_Å": {"Ga–Ga": 2.5, "Zn–Ga": 2.5, "Zn–Zn": 2.5, "Sr–Ga": 3.41}, "neighbours": {"Sr1": "6 Ga (3 at 3.43 and 3 at 3.45 Å) and 6 Zn at 3.45 Å", "Sr2 and Sr3": "9 Ga at 3.41 to 3.48 Å and 3 Zn at 3.42 Å", "Zn1 and Zn2": "3 Zn at 2.50 Å and 6 Sr at 3.45 Å", "Zn3": "3 Ga at 2.50 Å and 6 Sr at 3.42 Å", "Ga1, Ga2, Ga3 and Ga4": "3 Ga at 2.50 Å and 6 Sr at 3.43 to 3.48 Å", "Ga5": "3 Zn at 2.50 Å and 6 Sr (3 at 3.41 and 3 at 3.42 Å)"}, "lowest_mixture_of_other_formulas": [{"formula": "SrZnGa", "space_group": "Imm2", "share_of_atoms": 0.667, "formation_energy_eV_per_atom": -0.426, "structure_is_from": "OQMD"}, {"formula": "SrGa2", "space_group": "P6/mmm", "share_of_atoms": 0.333, "formation_energy_eV_per_atom": -0.602, "structure_is_from": "the Materials Project"}], "energy_above_that_mixture_meV_per_atom": 17}, "notes_on_the_results": {"notes": ["Another structure of this formula, one from Alexandria in space group C2/m, lies 1 meV per atom below the crystal, which counts as a tie, and has nearly the same volume.", "No moments survive from a start with parallel spins. The first, coarse run had moments, which died in the relaxation."]}, "run_times": {"relaxation_and_ground_state": ["The learned potential PET-MAD, first guess at the structure, which DFT may not use (18 atoms): 17 s on 4 vCPUs (AMD EPYC).", "r²SCAN single point, 2 runs (18 atoms): 37 s (128 k-points, light settings) and 55 s (27 k-points, spin-polarised) on 4 vCPUs (Intel Xeon).", "r²SCAN single point, 2 runs (18 atoms): 18 s (288 k-points) and 25 s (128 k-points, spin-polarised, light settings) on 16 vCPUs (Intel Xeon).", "r²SCAN relaxation, 2 runs (18 atoms): 65 s (288 k-points, 5 steps) and 3.0 min (162 k-points, spin-polarised, 6 steps) on 16 vCPUs (Intel Xeon).", "r²SCAN single point with band energies (18 atoms, 162 k-points, bands at 74 k-points): 1.8 min on 16 vCPUs (Intel Xeon).", "Together these used 1.9 vCPU-hours."]}}